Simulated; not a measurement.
{"formula": "TiNiGe", "space_group": "Pnma", "property": "barrier to an atom's migration", "of": {"atom": "Ge", "mechanism": "interstitial", "path": "the easiest that leads in all three directions"}, "method": {"name": "r²SCAN in a supercell, on paths from nudged elastic bands in the learned potential PET-MAD", "program": "The DFT code, with UPET 0.3.1 and ASE 3.30 for the paths", "known_error": ""}, "notes": ["The barrier is the least energy, above the lowest form of one isolated interstitial, at which the hops that were found join into one network in three directions. The energy to make the interstitial, its binding to other defects, and zero-point motion are left out.", "The supercell has 48 atoms and repeats every 9.4 Å, with the crystal's lattice held. The interstitial is neutral, since the crystal is a metal.", "The potential's own figures, the hops' lengths and the size corrections come from structures that the learned potential PET-MAD relaxed and DFT didn't. The potential was trained on r²SCAN.", "Each energy has its own size correction, for the strain between the defect and its periodic copies, which the potential finds in a cell of 288 atoms.", "The limiting hop is that of DFT's path, and needn't be the one that sets the potential's own barrier.", "The search follows a limited number of forms and hops, and can miss a lower path.", "Fixed settings of the search for hops, unless a run says otherwise: BFGS relaxes the defect's forms to 0.015 eV/Å or for 150 steps, whichever comes first. Each hop is first relaxed halfway along, in up to 5 of the roomiest ways past the atoms in between. Only hops that may bear on a barrier, and a few more, get a band, by one of those ways. Another way gets one only if its middle lies below that band's top, so a lower way can be missed. A band starts with 5 to 9 images between its ends, and has springs of 1 eV/Å² and the improved tangent. FIRE moves it to 0.3 eV/Å or for 25 steps, and then, with its top image climbing and looser limits for the others, to 0.04 eV/Å or for 80 steps. A band that passes a resting place is split there. A top image that hasn't settled is then moved on its own, by BFGS. A hop is given up if its ends relax to other places, if over 0.12 eV/Å is left on its top image, or if an atom jumps over 2.2 Å between images. In a larger cell BFGS relaxes each form and saddle to 0.01 eV/Å or for 110 steps, with a saddle kept from moving along its unstable mode, or along its band if none is found. It counts as lost there if its fastest atom's distance to one of its 4 nearest neighbours changes by over 0.3 Å. Any band still running 120 minutes into the search is stopped, and so is any relaxation at 180 minutes.", "Fixed settings of the denser bands in PET-MAD: up to 12 hops that still have no saddle, and may decide the easiest path or the barrier that was asked for, get such bands from two starts, and keep the lower. Those have 7 to 35 images between their ends, whatever number the run has set, and springs of 5 eV/Å². FIRE moves them whole for up to 250 steps, and only then do their top images climb, by BFGS. They are given up 220 minutes into the search, and in this potential the search's other two limits on time are 180 minutes longer than usual.", "Fixed settings of DFT's correction of a hop: it takes up to 10 quasi-Newton steps, which start from the potential's force constants and move no atom over 0.2 Å. They end once the next is predicted to change the energy by under 0.02 eV, or 0.06 after the last that is allowed, and that change is added. A saddle whose first forces reach 0.15 eV/Å (rms) is also tested by a step off it, if any step is left.", "The remaining notes are on the crystal's structure and ground state.", "A real form can lie above another if it is made at high pressure or temperature. DFT can also misrank two forms, as r²SCAN puts rutile above anatase, and hcp Co above bcc."], "values": {"barrier_in_all_three_directions_eV": 1.05, "hops_calculated_in_DFT": [{"between": "form A and form B", "atoms_move_by_Å": [2.62, 1.84], "saddle_above_the_lowest_form_eV": 0.83}, {"between": "form A and form A", "length_Å": 1.91, "saddle_above_the_lowest_form_eV": 0.99}, {"between": "form A and form B", "atoms_move_by_Å": [2.49, 1.56], "saddle_above_the_lowest_form_eV": 1.05}, {"between": "form B and form B", "length_Å": 3.3, "direction": "in the ac plane", "saddle_above_the_lowest_form_eV": 1.28}, {"between": "form A and form B", "atoms_move_by_Å": [1.84, 1.56], "saddle_above_the_lowest_form_eV": 1.28}], "neighbours_of_the_atom_that_moves_farthest": {"at_the_limiting_saddle": "3 Ni at 2.13 to 2.49 Å and 1 Ge at 2.22 Å", "nearest_other_atom_there": "Ti at 2.43 Å", "nearest_Ni_there_had_they_not_moved": "1.19 to 2.55 Å"}, "size_correction_in_the_barrier_eV": -0.11, "by_the_learned_potential_alone": {"barrier_in_all_three_directions_eV": 0.9, "energies_along_the_limiting_hop_without_size_correction_eV": [0.01, 0.08, 0.28, 0.48, 0.69, 0.88, 0.96, 0.86, 0.65, 0.43, 0.22, 0.03, 0.01, 0.08, 0.24, 0.42, 0.58, 0.73, 0.86, 0.94, 0.97, 0.96, 0.94, 0.95, 0.96, 0.95, 0.91, 0.82, 0.69, 0.58, 0.55], "limiting_hop_bows_by_Å": 1.3}}, "structure": {"cell": {"a": 6.231, "b": 3.723, "c": 7.092}, "sites": [["Ti", "4c", 0.0246, 0.25, 0.1874], ["Ni", "4c", 0.1374, 0.25, 0.56], ["Ge", "4c", 0.2575, 0.25, 0.8796]], "relaxed_in": "r²SCAN", "starting_structure": "a calculated one from the Materials Project"}, "ground_state": {"method": "r²SCAN", "program": "dft", "energy_above_hull_meV_per_atom": 48, "magnetic_order": "none"}, "notes_on_the_results": {"notes": ["As the potential relaxes it, without DFT, the interstitial can rest in several forms. Form A is at (0.03, 0.25, 0.52), with 3 Ni at 2.17 to 2.29 Å, 3 Ge at 2.31 to 2.51 Å and 3 Ti at 2.55 to 2.73 Å (1 atom of Ni has moved 1.4 Å). Form B, which is 0.49 eV higher, is at (0.16, 0.75, 0.17), with 1 Ni at 2.14 Å, 2 Ge at 2.33 to 2.72 Å and 3 Ti at 2.43 to 2.76 Å.", "In the potential, and before any correction for the cell's size, the limiting hop has a resting place on the way, 0.96 eV below the saddle.", "On the potential's interstitial and saddle, r²SCAN found forces of 0.15 eV/Å (rms). Relaxing them in r²SCAN moved atoms by up to 0.13 Å. That took 1 step for the interstitial and 1 step for the saddle.", "Of 11 candidate hops, the potential has a finished band for 10. With no correction for the cell's size, it has the limiting hop's top at 0.97 eV. The lowest hops that this calculation left to the potential are one from form B to form B, in which 2 atoms move together, by 2.85 and 1.56 Å, with its top at 1.56 eV; one from form A to form B, of 3.25 Å, at 1.58 eV; one from form B to form B, in which 2 atoms move together, by 2.62 and 1.56 Å, at 1.80 eV. Those with no finished band include one from form A to form B, in which 2 atoms move, by 2.85 and 1.84 Å, whose roughly relaxed middle lies at 1.71 eV.", "The easiest path, which crosses the crystal along b, takes 0.99 eV, by a calculation that rests partly on structures which only the potential relaxed.", "In the supercell the potential has 0.97 eV for the saddle that limits its own easiest path, and on the same structures, with no atom moved, a second potential, PET-OMat, has 1.10 eV.", "The remaining notes are on the crystal's structure and ground state.", "The crystal lies 48 meV per atom above another structure of this formula, one built by analogy with a form of TiPtGe, in space group F-43m."]}, "run_times": {"this_property": ["The learned potential PET-MAD, relaxations and nudged elastic bands for an interstitial's hops, then single points of the smaller cell in PET-OMat (49 atoms, at least 10 paths, minima and saddles relaxed again with 289 atoms): 77 min on 16 vCPUs (AMD EPYC).", "The learned potential PET-MAD, finite-difference Hessian to precondition DFT's steps, 6 runs (49 atoms): 31 to 49 s each on 4 vCPUs, summing to 3.5 min.", "r²SCAN single point, 16 runs (49 atoms, 105 k-points): 61 s to 4.2 min each on 16 vCPUs (Intel Xeon), summing to 38 min.", "Together these used 31 vCPU-hours."]}}